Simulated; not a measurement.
{"formula": "RbI", "space_group": "Fm-3m", "property": "the gap, split-off energies, and Rashba and valley splittings of an insulator", "method": {"name": "a study of the band edges with spin–orbit coupling, starting from the crystal as relaxed in r²SCAN+rVV10", "program": "dft", "settings": {"functional": "r2SCAN"}, "run_in": "r²SCAN with spin–orbit coupling", "as_run": ["The DFT code calculated the crystal again in r²SCAN with spin–orbit coupling, self-consistently and with no atom moved."], "in_general": "The DFT code finds the band edges self-consistently with spin–orbit coupling, on the ground state's structure. A Rashba or other linear coefficient is half the slope at which the spins' branches part, from where time reversal joins them. In r²SCAN, split-off energies lie typically 5% under the measurements in Carrier and Wei (arXiv:cond-mat/0403409). One giant Rashba splitting matches Sakano's photoemission (arXiv:1205.3005). The gaps are too narrow. The DFT code gives the levels and spins. Our own scripts take their differences and slopes, and take the crystal field out of a split-off energy by Hopfield's model."}, "notes": ["The DFT code calculated the crystal again in r²SCAN with spin–orbit coupling, self-consistently and with no atom moved.", "The crystal has an inversion, which with time reversal keeps every level twofold, so no band's spins are split."], "structure": {"cell": {"a": 7.303}, "sites": [["Rb", "4a", 0, 0, 0], ["I", "4b", 0.5, 0.5, 0.5]], "relaxed_in": "r²SCAN+rVV10", "starting_structure": "a measured one from the Crystallography Open Database"}, "values": {"band_gap_with_spin–orbit_coupling_in_r²SCAN_in_eV": 4.23, "split-off_energy_of_the_valence_edge_in_r²SCAN_in_eV": 0.998, "spin_splitting_at_the_valence_edge_in_r²SCAN_in_meV": 0, "linear_coefficient_of_the_valence_edge's_spin_splitting_in_r²SCAN_in_eV_Å": 0, "share_of_Rashba's_pattern_in_the_valence_edge's_spins_in_r²SCAN_in_%": 0, "share_of_the_valence_edge's_spins_on_one_axis_in_r²SCAN_in_%": null, "overall_share_of_the_valence_edge's_spins_on_one_axis_in_r²SCAN_in_%": null, "split-off_energy_of_the_conduction_edge_in_r²SCAN_in_eV": null, "spin_splitting_at_the_conduction_edge_in_r²SCAN_in_meV": 0, "linear_coefficient_of_the_conduction_edge's_spin_splitting_in_r²SCAN_in_eV_Å": 0, "share_of_Rashba's_pattern_in_the_conduction_edge's_spins_in_r²SCAN_in_%": 0, "share_of_the_conduction_edge's_spins_on_one_axis_in_r²SCAN_in_%": null, "overall_share_of_the_conduction_edge's_spins_on_one_axis_in_r²SCAN_in_%": null, "valley_splitting_of_the_valence_edge_in_r²SCAN_in_meV": 0}, "notes_on_the_results": {"notes": ["Band gap with the coupling: 4.23 eV, direct, at Γ, against 4.54 eV without it.", "Without the coupling, the valence edge at Γ is a threefold level. With it, the edge there is fourfold, counting spins, and a twofold level lies 998 meV lower, which is the split-off energy.", "Without the coupling, the conduction edge isn't a threefold level that lies clear of the other bands, so it gets no split-off energy."]}, "run_times": {"this_calculation": ["r²SCAN single point, 2 runs (2 atoms): 4 s (5×5×5 k-mesh) and 4 s (7×7×7 k-mesh) on 4 vCPUs (Intel Xeon).", "r²SCAN single point with band energies, 2 runs (2 atoms, 5×5×5 k-mesh): 3 s (bands at 2 k-points) and 5 s (bands at 29 k-points) on 4 vCPUs (Intel Xeon).", "r²SCAN+SOC single point with band energies (2 atoms, 5×5×5 k-mesh, with a search for the band edges over many further k-points): 10 s on 4 vCPUs (Intel Xeon).", "Together these used 1.7 vCPU-minutes."]}}